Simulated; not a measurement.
{"formula": "Y2O2S", "space_group": "Immm", "property": "Bader charges", "method": {"name": "r²SCAN, with Bader's analysis of the density", "program": "our DFT code", "known_error": "In our tests on over 100 crystals, our DFT code's and VASP's mean charges of an element differed by 0.01 e in the median, and by about 0.3 e at most, in perchlorates, where our DFT code's match a calculation with all the electrons."}, "notes": ["A Bader charge is not an oxidation state: in a salt it's usually smaller, and in an alloy it also counts how the atoms share the space.", "Our own script averages the atoms' charges, and gives any maximum of the density on a bond between two like atoms of a non-metal or metalloid to those atoms.", "The remaining notes are on the crystal's structure and ground state.", "The gap in r²SCAN is typically 20 to 30% too narrow, by our tests."], "structure": {"cell": {"a": 3.758, "b": 4.185, "c": 12.306}, "sites": [["Y", "4i", 0, 0, 0.165], ["O", "4j", 0.5, 0, 0.2703], ["S", "2b", 0, 0.5, 0.5]], "relaxed_in": "r²SCAN", "starting_structure": "a calculated one from the Alexandria database"}, "values": {"mean_charges_e": {"Y": 2.17, "O": -1.45, "S": -1.44}, "mean_basin_volumes_Å3": {"Y": 13.7, "O": 16.0, "S": 37.4}}, "ground_state": {"method": "r²SCAN", "program": "our DFT code", "energy_above_hull_meV_per_atom": 79, "magnetic_order": "none"}, "repeats": [{"of": "Bader's analysis", "report": ["The program critic2 divided VASP's r²SCAN density of our DFT code's structure among the atoms by Bader's method.", "Bader charges, in e, as each element's mean: Y +2.16, O −1.45 and S −1.43."]}], "notes_on_the_results": {"notes": ["The remaining notes are on the crystal's structure and ground state.", "The crystal lies 79 meV per atom above another structure of this formula, one from the Materials Project in space group P-3m1."]}, "run_times": {"this_property": ["Our DFT code, r²SCAN single point with Bader charges (5 atoms, 392 k-points): 6 s on 4 vCPUs (AMD EPYC)."]}}